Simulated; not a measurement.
{"formula": "LaMg3Bi3", "space_group": "P6_3/m", "property": "orbital make-up of the electronic states", "method": {"name": "r²SCAN+rVV10, with Löwdin's projections of the states", "program": "our DFT code", "known_error": "In our tests on 61 crystals, our DFT code and VASP agreed within 0.05 eV on a centre and 1 point on a share nine times in ten, but another choice of orbitals often changes a share by 10 to 60% of itself, and typically moves a centre by 0.1 eV, or by 0.3 for an early metal's d and 0.7 for a metal's p."}, "notes": ["Our DFT code projects the states on free atoms' orbitals, made orthogonal by Löwdin's method, and our own script averages over energy, so counts and shares are approximate.", "A shell's centre is the mean energy of the middle 80% of its filled states, over all its element's atoms, and its marks are the means around their 10% and 90% points. Its count includes its share of the bonds, so a formally empty shell has one too.", "Energies are from the valence-band top, and states are counted down to −12 eV, or −17 for La 5d, Bi 6s and Bi 6p. A shell may have gaps between its marks, so its centre is a mean and needn't be a level. Weight in a distant band can pull a mark far out, and the centre too.", "The shares of the highest filled and the lowest empty state are means over any states that are degenerate with them. Those within 0.3 eV can differ, since a flatter band nearby can outweigh that state.", "The rest of the states lies in shells that aren't named, such as most elements' outer s, or in no orbital, as between the atoms. Most metals' empty p shells aren't projected on, so their neighbours' counts and shares take in part of that weight.", "The d shell of La is wide enough to take in part of the neighbours' states, so its weight in the filled states can be too high.", "The f shell of La is empty in the free atom, so its count is mixed in from other states, and its weight in the filled states depends much on the projection.", "r²SCAN puts the empty f levels of La too low, so their share of the lowest empty states can be too high.", "These states are calculated without spin–orbit coupling, which would split Bi 6p, and could mix or swap the make-up of the band edges.", "The remaining notes are on the crystal's structure and ground state.", "The ground state's two gaps alone don't show whether spin–orbit coupling has inverted the bands.", "Without spin–orbit coupling, the gap in r²SCAN+rVV10 of a compound of Pb, Bi or Po can be far wider than the real one, as it is in PbTe and Bi₂Te₃.", "With spin–orbit coupling a gap in r²SCAN+rVV10 is usually too narrow, unless the bands are inverted, so it needn't be nearer the real one than the gap without."], "caution": "The crystal's structure or ground state is in some doubt; see the notes after the results.", "structure": {"cell": {"a": 11.534, "c": 4.54}, "sites": [["La", "2c", "1/3", "2/3", 0.25], ["Mg", "6h", 0.4073, 0.0438, 0.25], ["Bi", "6h", 0.4294, 0.3026, 0.25]], "relaxed_in": "r²SCAN+rVV10", "starting_structure": "a calculated one from the Alexandria database"}, "values": {"filled_shells": {"La 5d": {"electrons_per_atom": 2.0, "centre_eV": null, "lower_mark_eV": null, "upper_mark_eV": -0.8}, "La 4f": {"electrons_per_atom": 0.2, "centre_eV": -1.19, "lower_mark_eV": -3.3, "upper_mark_eV": -0.5}, "Bi 6s": {"electrons_per_atom": 1.8, "centre_eV": -10.57, "lower_mark_eV": -10.9, "upper_mark_eV": -9.1}, "Bi 6p": {"electrons_per_atom": 4.5, "centre_eV": -1.97, "lower_mark_eV": -3.8, "upper_mark_eV": -0.7}}, "shares_within_0.3_eV_of_the_valence_band_top_percent": {"Bi 6p": 87, "La 5d": 5, "La 4f": 5, "the rest": 3}, "shares_within_0.3_eV_of_the_conduction_band_bottom_percent": {"La 5d": 65, "Bi 6p": 9, "La 4f": 5, "Bi 6s": 1, "the rest": 19}, "shares_of_the_highest_filled_state_percent": {"Bi 6p": 91, "La 4f": 6, "the rest": 2}, "shares_of_the_lowest_empty_state_percent": {"La 5d": 70, "Bi 6p": 6, "La 4f": 2, "Bi 6s": 1, "the rest": 21}}, "ground_state": {"method": "r²SCAN+rVV10", "program": "our DFT code", "energy_above_hull_meV_per_atom": 116, "magnetic_order": "none"}, "notes_on_the_results": {"notes": ["Part of La 5d lies far down, among the s bands, which pull its lower mark down to −7.6 eV, and can pull its centre too, which comes out at −2.19 eV, so neither is given as a value.", "The remaining notes are on the crystal's structure and ground state.", "The crystal lies 116 meV per atom above another structure of this formula, one built by analogy with a form of AcMg₃Bi₃, in space group R-3."]}, "run_times": {"this_property": ["Our DFT code, r²SCAN+rVV10 single point with density of states (14 atoms, 63 k-points, 432-point k-mesh for the density of states): 30 s on 16 vCPUs (AMD EPYC)."]}}